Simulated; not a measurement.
{"material": "amorphous Al₀.₇Si₀.₃O₁.₆₅ on monolayer WS₂", "family": "amorphous insulators on monolayer channels", "design": {"channel": "WS2", "host": "Al", "guest": "Si", "share": 0.3, "nitrogen": 0}, "what": "one periodic stack of amorphous Al₀.₇Si₀.₃O₁.₆₅ and monolayer WS₂, with two interfaces", "formula": "Al36W12H8O88S24Si15", "method": "A stack is periodic, with one perfect trigonal prismatic sheet of 12 formula units between the two faces of a film of the insulator. The film was melted and quenched alone by the learned potential PET-MAD, with every mass set to 25 u, and four hydrogens on each face, which extra anions balance (two H₂O in an oxide). Restraints kept it within 21 Å, the anions apart, and each hydrogen on an anion near its face. That potential, with D3's dispersion, laid the sheet on the film and set the stack's height. Then r²SCAN+rVV10 relaxed its atoms for up to about eight steps at Γ, and r²SCAN at one other k-point lined up the sheet and the film's middle by the potentials at their atoms. The insulator's edges are medians over 6 cells of the glass alone, which PET-MAD quenched and r²SCAN relaxed. They are from PBE0 with 1/ε∞ of exact exchange, in one snapshot of PET-MAD's zero-point and 300 K vibrations. The sheet is cut from the 2H crystal, as r²SCAN+rVV10 relaxes that. Its edges are the free sheet's in HSE06, each moved as spin–orbit coupling moves r²SCAN's. The code is our DFT code, but for the crystal, the spin–orbit shifts and the glass's ε∞, which are VASP's.", "check_against_measurements": {"summary": "This method failed its check, against 20 barriers for holes by photoemission on MoS₂ and WS₂ of one or more layers. A change of insulator was 1.31 eV off (root mean square), where 0.5 was allowed and predicting no change gives 1.28. The values were 1.0 eV off, and the worst, one each of TiO₂ and ZnO, 2.5 eV. Three changes of channel on silica were 0.95 eV off, against 0.57. Six conduction edges by internal photoemission were from 0.4 eV too low to 1.4 eV too high. These figures are from before hydrogen was tethered to the anions in the melt. The channel's gap, which the barrier for electrons subtracts, is unchecked, as are the density, the permittivity and the bonds.", "properties": {}}, "caveats": ["The barriers rest on the dipoles of the film's faces, which the potential and the assumed amount of hydrogen set, and the standard errors leave that out. The potential feels no long-range field, and nothing keeps a film unpolarised. So a stack's barriers are for the film's middle, between faces whose own can differ by 2 eV. An insulator that is grown on a sheet may meet it quite differently, and its screening of the sheet's gap isn't included.", "A stack has a gap if r²SCAN gives it over 0.3 eV at its one k-point. The others are averaged in, and the mean is unsound if they are the majority.", "By our own rule, a cell is partly crystallised if its cations' strongest Bragg peak is over half a perfect crystal's. Glassy ones have 0.15 to 0.4 of it, and some lie between.", "The hybrid's gaps of these glasses can miss those of real films by about 2 eV either way. Silica's is 9.9 eV against a measured 8.9 (Afanas'ev and Stesmans, 2000).", "The quick quench leaves defects in some films, such as molecules of water, or silicon with under four anions."], "against_photoemission": "This very pair wasn't compared. In the check's Al₂O₃ on monolayer WS₂, the barrier for holes is 0.32 eV above one group's measured value. This design may miss by another amount.", "this_stack": {"electron_barrier_ev": 1.433, "hole_barrier_ev": 4.343, "r2scan_gap_at_one_k_point_ev": 2.468}, "mean_of_all_stacks": {"electron_barrier_ev": 1.896, "hole_barrier_ev": 3.88, "percent_with_a_gap": 100.0}, "partly_crystallised": false, "strongest_bragg_peak_of_the_cations": 0.231, "closest_pair_across_without_hydrogen": {"atoms": "S–O", "angstrom": 2.88}, "hydrogens_on_no_anion": 0, "oxygens_with_two_or_more_hydrogens": 0, "silicons_with_under_four_anions": 0, "quench_ps": 14.4, "structure_from_learned_potential": {"lattice_angstrom": [[10.97, 0.0, 0.0], [-5.485, 9.5, 0.0], [0.0, 0.0, 27.8]], "sites_fractional": [["W", 0.1579, 0.6489, 0.0501], ["S", 0.8248, 0.3147, 0.9936], ["S", 0.8245, 0.3155, 0.1062], ["W", 0.3243, 0.9819, 0.0503], ["S", 0.9921, 0.6489, 0.9934], ["S", 0.991, 0.6489, 0.1058], ["W", 0.1575, 0.1481, 0.05], ["S", 0.8244, 0.8154, 0.9936], ["S", 0.8235, 0.8144, 0.1043], ["W", 0.3249, 0.4812, 0.0504], ["S", 0.9912, 0.1489, 0.994], ["S", 0.9909, 0.1482, 0.1063], ["W", 0.4911, 0.815, 0.0502], ["S", 0.1592, 0.4823, 0.9941], ["S", 0.1581, 0.4823, 0.1062], ["W", 0.4914, 0.3146, 0.0501], ["S", 0.1581, 0.9823, 0.9937], ["S", 0.1568, 0.9816, 0.1062], ["W", 0.6571, 0.6464, 0.0498], ["S", 0.3241, 0.3147, 0.994], ["S", 0.3243, 0.3146, 0.1064], ["W", 0.8244, 0.9832, 0.0497], ["S", 0.4915, 0.6473, 0.9948], ["S", 0.4919, 0.6488, 0.1064], ["W", 0.6578, 0.1485, 0.0499], ["S", 0.3247, 0.8154, 0.9942], ["S", 0.3243, 0.8151, 0.1064], ["W", 0.8246, 0.4816, 0.0497], ["S", 0.4906, 0.1479, 0.9938], ["S", 0.4913, 0.1485, 0.1064], ["W", 0.9922, 0.8151, 0.0495], ["S", 0.6575, 0.4812, 0.9934], ["S", 0.6585, 0.4818, 0.1061], ["W", 0.9908, 0.3148, 0.0501], ["S", 0.6567, 0.9807, 0.9937], ["S", 0.658, 0.982, 0.1061], ["Al", 0.4237, 0.363, 0.6321], ["Si", 0.8579, 0.0137, 0.6063], ["Al", 0.8294, 0.4478, 0.3019], ["O", 0.037, 0.7651, 0.2303], ["Al", 0.3912, 0.7069, 0.2815], ["Si", 0.69, 0.7166, 0.3161], ["Si", 0.4293, 0.9102, 0.4452], ["Si", 0.1372, 0.719, 0.2588], ["O", 0.9888, 0.0937, 0.6423], ["O", 0.127, 0.1419, 0.7262], ["O", 0.97, 0.2993, 0.733], ["O", 0.1965, 0.0461, 0.4191], ["Al", 0.5525, 0.585, 0.527], ["Al", 0.0098, 0.9956, 0.8554], ["Si", 0.2322, 0.1189, 0.7633], ["O", 0.1938, 0.2125, 0.5189], ["O", 0.3902, 0.249, 0.7562], ["O", 0.3681, 0.7195, 0.6268], ["O", 0.2707, 0.8007, 0.4634], ["Si", 0.8808, 0.2059, 0.3292], ["O", 0.8978, 0.5148, 0.3587], ["Al", 0.4956, 0.3106, 0.3254], ["O", 0.5601, 0.534, 0.7592], ["O", 0.6669, 0.6911, 0.8637], ["O", 0.9774, 0.479, 0.8014], ["O", 0.7529, 0.278, 0.523], ["O", 0.2557, 0.8935, 0.5699], ["O", 0.8182, 0.6644, 0.7897], ["O", 0.7244, 0.0846, 0.7685], ["O", 0.792, 0.5301, 0.8618], ["O", 0.2591, 0.561, 0.3155], ["Al", 0.3675, 0.2773, 0.5416], ["Al", 0.3135, 0.8395, 0.3499], ["O", 0.0233, 0.5642, 0.2826], ["O", 0.9348, 0.127, 0.2947], ["Al", 0.4, 0.5556, 0.7623], ["O", 0.7547, 0.5829, 0.6105], ["O", 0.9522, 0.7233, 0.4299], ["O", 0.474, 0.4763, 0.473], ["Si", 0.0351, 0.1938, 0.5156], ["Al", 0.5765, 0.1613, 0.5254], ["O", 0.0934, 0.3267, 0.8424], ["O", 0.9357, 0.3709, 0.6094], ["O", 0.2111, 0.8465, 0.3013], ["O", 0.0409, 0.3469, 0.5182], ["Al", 0.621, 0.9262, 0.3639], ["Al", 0.8312, 0.493, 0.804], ["O", 0.7621, 0.6738, 0.6982], ["O", 0.6972, 0.2059, 0.6807], ["O", 0.8597, 0.5009, 0.6837], ["O", 0.0656, 0.9768, 0.2837], ["O", 0.5026, 0.7079, 0.5358], ["Al", 0.3503, 0.1103, 0.3885], ["Al", 0.3817, 0.5071, 0.3323], ["O", 0.8545, 0.8757, 0.586], ["O", 0.9117, 0.1278, 0.5576], ["O", 0.7346, 0.6387, 0.5187], ["O", 0.4415, 0.7359, 0.9093], ["O", 0.0102, 0.5614, 0.4715], ["O", 0.617, 0.905, 0.837], ["Al", 0.1378, 0.3362, 0.7028], ["O", 0.8255, 0.2839, 0.2862], ["O", 0.7135, 0.0044, 0.621], ["O", 0.173, 0.685, 0.3772], ["Al", 0.5531, 0.372, 0.451], ["O", 0.2582, 0.3096, 0.6599], ["O", 0.5732, 0.4119, 0.6743], ["O", 0.9315, 0.9281, 0.2027], ["O", 0.2333, 0.9766, 0.7519], ["O", 0.0667, 0.6725, 0.6224], ["O", 0.4306, 0.5665, 0.3903], ["O", 0.489, 0.2602, 0.5036], ["O", 0.7055, 0.8241, 0.761], ["O", 0.5107, 0.0285, 0.4837], ["O", 0.245, 0.3204, 0.4224], ["O", 0.4935, 0.2843, 0.3954], ["O", 0.2473, 0.7506, 0.7068], ["Al", 0.1431, 0.1527, 0.4417], ["Al", 0.7807, 0.2389, 0.734], ["O", 0.7379, 0.1081, 0.3585], ["O", 0.7317, 0.4888, 0.4443], ["O", 0.2027, 0.9929, 0.655], ["O", 0.2233, 0.4155, 0.7586], ["Al", 0.5563, 0.3685, 0.7408], ["O", 0.982, 0.111, 0.466], ["Si", 0.956, 0.853, 0.2485], ["Al", 0.883, 0.287, 0.5575], ["Al", 0.2736, 0.9184, 0.6997], ["O", 0.429, 0.9969, 0.6632], ["Al", 0.6072, 0.0748, 0.6405], ["O", 0.6528, 0.3794, 0.2959], ["O", 0.3616, 0.2004, 0.598], ["Al", 0.2034, 0.253, 0.8624], ["O", 0.704, 0.3593, 0.7643], ["Al", 0.8391, 0.7191, 0.5708], ["O", 0.5311, 0.0984, 0.5847], ["O", 0.274, 0.5435, 0.4679], ["Al", 0.1434, 0.1118, 0.6646], ["O", 0.2752, 0.7173, 0.239], ["Al", 0.5221, 0.7159, 0.859], ["Si", 0.3008, 0.6578, 0.6792], ["O", 0.8056, 0.7429, 0.2737], ["O", 0.5266, 0.8613, 0.4179], ["Si", 0.3505, 0.4809, 0.4367], ["Si", 0.7133, 0.6842, 0.7517], ["Al", 0.3754, 0.7137, 0.5671], ["Si", 0.1251, 0.7368, 0.571], ["Al", 0.817, 0.5909, 0.3912], ["O", 0.7004, 0.6104, 0.3542], ["O", 0.9845, 0.7148, 0.5395], ["Si", 0.8042, 0.6813, 0.853], ["O", 0.8875, 0.013, 0.8208], ["Al", 0.0668, 0.3953, 0.7867], ["O", 0.3704, 0.39, 0.8701], ["O", 0.3266, 0.0648, 0.2264], ["Al", 0.0852, 0.5244, 0.3413], ["Si", 0.7483, 0.5433, 0.6654], ["Al", 0.1104, 0.7119, 0.433], ["O", 0.4555, 0.4468, 0.5719], ["O", 0.3757, 0.3603, 0.3133], ["O", 0.1754, 0.1155, 0.8182], ["O", 0.9479, 0.8197, 0.8676], ["O", 0.3856, 0.9716, 0.3948], ["O", 0.3667, 0.1207, 0.3251], ["O", 0.1511, 0.4989, 0.6734], ["O", 0.7203, 0.8567, 0.3425], ["Si", 0.7443, 0.9659, 0.7938], ["Al", 0.2429, 0.0228, 0.2805], ["Al", 0.3517, 0.0328, 0.6112], ["Al", 0.1302, 0.5225, 0.4976], ["O", 0.4633, 0.8531, 0.3218], ["O", 0.0876, 0.1212, 0.9002], ["O", 0.5222, 0.6498, 0.2929], ["O", 0.4137, 0.6295, 0.706], ["Al", 0.871, 0.6128, 0.4846], ["O", 0.0054, 0.3448, 0.3543], ["O", 0.1965, 0.6426, 0.5471], ["O", 0.4082, 0.6407, 0.813], ["Al", 0.9974, 0.5054, 0.6494], ["H", 0.7302, 0.2204, 0.2756], ["H", 0.9858, 0.0774, 0.3006], ["H", 0.278, 0.0484, 0.1963], ["H", 0.8678, 0.8696, 0.1777], ["H", 0.3429, 0.6688, 0.9113], ["H", 0.0164, 0.2947, 0.8648], ["H", 0.4488, 0.3811, 0.8806], ["H", 0.5484, 0.9335, 0.8307]]}, "structure_after_r2scan": {"lattice_angstrom": [[10.97, 0.0, 0.0], [-5.485, 9.5, 0.0], [0.0, 0.0, 27.8]], "sites_fractional": [["W", 0.1157, 0.6046, 0.0517], ["S", 0.7823, 0.2711, 0.9951], ["S", 0.7825, 0.2716, 0.1081], ["W", 0.2824, 0.9379, 0.0514], ["S", 0.9495, 0.6047, 0.995], ["S", 0.9491, 0.6046, 0.1081], ["W", 0.1152, 0.1044, 0.0515], ["S", 0.7819, 0.771, 0.9953], ["S", 0.7819, 0.7701, 0.1072], ["W", 0.2824, 0.4374, 0.0523], ["S", 0.9482, 0.1042, 0.9952], ["S", 0.9494, 0.1056, 0.1081], ["W", 0.4493, 0.7709, 0.0519], ["S", 0.1164, 0.4378, 0.9953], ["S", 0.1151, 0.4378, 0.1083], ["W", 0.4491, 0.2711, 0.0518], ["S", 0.1157, 0.9384, 0.9948], ["S", 0.1166, 0.9382, 0.1079], ["W", 0.6145, 0.603, 0.0519], ["S", 0.2824, 0.2714, 0.9955], ["S", 0.282, 0.27, 0.1084], ["W", 0.7824, 0.9388, 0.0518], ["S", 0.4484, 0.6028, 0.996], ["S", 0.4489, 0.6043, 0.1087], ["W", 0.6159, 0.1044, 0.0518], ["S", 0.2827, 0.7709, 0.9953], ["S", 0.2822, 0.7715, 0.1081], ["W", 0.7825, 0.4382, 0.0515], ["S", 0.4494, 0.1048, 0.9951], ["S", 0.4489, 0.1041, 0.1079], ["W", 0.9501, 0.7714, 0.0514], ["S", 0.6153, 0.4377, 0.995], ["S", 0.6157, 0.4371, 0.1083], ["W", 0.9489, 0.271, 0.0516], ["S", 0.6157, 0.9377, 0.9955], ["S", 0.6157, 0.938, 0.1085], ["Al", 0.4403, 0.3753, 0.634], ["Si", 0.8704, 0.0221, 0.6057], ["Al", 0.8365, 0.4602, 0.3002], ["O", 0.0414, 0.7736, 0.2299], ["Al", 0.3975, 0.7166, 0.2805], ["Si", 0.6973, 0.7271, 0.3174], ["Si", 0.4279, 0.9237, 0.4441], ["Si", 0.1425, 0.7292, 0.2583], ["O", 0.0018, 0.0993, 0.6417], ["O", 0.1414, 0.1549, 0.7265], ["O", 0.9866, 0.3118, 0.7328], ["O", 0.1748, 0.0589, 0.3985], ["Al", 0.5631, 0.5919, 0.528], ["Al", 0.026, 0.0106, 0.8555], ["Si", 0.2472, 0.133, 0.7639], ["O", 0.2056, 0.2285, 0.531], ["O", 0.4046, 0.2634, 0.7555], ["O", 0.3792, 0.7321, 0.6267], ["O", 0.2711, 0.8139, 0.4633], ["Si", 0.8832, 0.2136, 0.3258], ["O", 0.902, 0.519, 0.3581], ["Al", 0.5031, 0.3224, 0.3232], ["O", 0.5765, 0.5485, 0.7591], ["O", 0.683, 0.7026, 0.8623], ["O", 0.9944, 0.4939, 0.7999], ["O", 0.7613, 0.2849, 0.5228], ["O", 0.2643, 0.9071, 0.5699], ["O", 0.8353, 0.6776, 0.7893], ["O", 0.7406, 0.0987, 0.7684], ["O", 0.8107, 0.5443, 0.8615], ["O", 0.2666, 0.5715, 0.3155], ["Al", 0.3798, 0.2862, 0.5452], ["Al", 0.3163, 0.8464, 0.3498], ["O", 0.0293, 0.5741, 0.2823], ["O", 0.9303, 0.1282, 0.2916], ["Al", 0.4167, 0.5705, 0.7622], ["O", 0.7685, 0.5932, 0.6106], ["O", 0.9552, 0.7255, 0.43], ["O", 0.4809, 0.484, 0.4735], ["Si", 0.0537, 0.2044, 0.5174], ["Al", 0.5848, 0.1691, 0.5258], ["O", 0.1098, 0.3429, 0.8426], ["O", 0.9533, 0.3889, 0.6059], ["O", 0.2143, 0.8555, 0.3013], ["O", 0.0504, 0.3539, 0.5163], ["Al", 0.623, 0.9363, 0.3624], ["Al", 0.848, 0.5068, 0.8038], ["O", 0.7797, 0.6867, 0.6982], ["O", 0.715, 0.2164, 0.6797], ["O", 0.8754, 0.5116, 0.6833], ["O", 0.0742, 0.9913, 0.28], ["O", 0.5138, 0.7154, 0.5362], ["Al", 0.3458, 0.1209, 0.3827], ["Al", 0.39, 0.5192, 0.3329], ["O", 0.8646, 0.884, 0.584], ["O", 0.9231, 0.1375, 0.5576], ["O", 0.7439, 0.643, 0.5187], ["O", 0.4646, 0.7551, 0.9094], ["O", 0.0169, 0.5656, 0.4717], ["O", 0.6398, 0.9195, 0.8376], ["Al", 0.1544, 0.3478, 0.7034], ["O", 0.8317, 0.2956, 0.2836], ["O", 0.7253, 0.0109, 0.6213], ["O", 0.1773, 0.6904, 0.377], ["Al", 0.5554, 0.3753, 0.4512], ["O", 0.2726, 0.3201, 0.6602], ["O", 0.5898, 0.4253, 0.6755], ["O", 0.9252, 0.9272, 0.2013], ["O", 0.2481, 0.9901, 0.7528], ["O", 0.0803, 0.6848, 0.6225], ["O", 0.4378, 0.5758, 0.391], ["O", 0.4964, 0.2684, 0.5048], ["O", 0.7217, 0.8378, 0.7602], ["O", 0.5149, 0.0417, 0.482], ["O", 0.2467, 0.3328, 0.425], ["O", 0.4913, 0.2904, 0.395], ["O", 0.2607, 0.761, 0.7073], ["Al", 0.1233, 0.1617, 0.4251], ["Al", 0.7977, 0.252, 0.7335], ["O", 0.7419, 0.1178, 0.3561], ["O", 0.7352, 0.4904, 0.444], ["O", 0.217, 0.003, 0.6561], ["O", 0.2399, 0.4299, 0.7586], ["Al", 0.572, 0.3826, 0.7419], ["O", 0.9983, 0.1176, 0.4682], ["Si", 0.9607, 0.862, 0.2472], ["Al", 0.894, 0.2943, 0.5562], ["Al", 0.288, 0.9296, 0.701], ["O", 0.4438, 0.0075, 0.6645], ["Al", 0.6203, 0.0824, 0.6409], ["O", 0.6608, 0.3952, 0.2941], ["O", 0.3859, 0.2138, 0.6012], ["Al", 0.218, 0.2677, 0.8637], ["O", 0.7197, 0.3728, 0.7642], ["Al", 0.8514, 0.7276, 0.5703], ["O", 0.5422, 0.1, 0.5844], ["O", 0.2857, 0.5608, 0.4683], ["Al", 0.1569, 0.1217, 0.6649], ["O", 0.2803, 0.7266, 0.2391], ["Al", 0.5399, 0.7299, 0.8591], ["Si", 0.3138, 0.6686, 0.6792], ["O", 0.8149, 0.7549, 0.2759], ["O", 0.5222, 0.8739, 0.4152], ["Si", 0.3595, 0.4931, 0.4381], ["Si", 0.7302, 0.6978, 0.7517], ["Al", 0.3874, 0.723, 0.5672], ["Si", 0.137, 0.7487, 0.571], ["Al", 0.8204, 0.594, 0.3913], ["O", 0.7054, 0.6185, 0.3551], ["O", 0.9954, 0.7223, 0.539], ["Si", 0.8217, 0.695, 0.8529], ["O", 0.908, 0.0267, 0.8181], ["Al", 0.083, 0.4086, 0.7867], ["O", 0.3851, 0.4041, 0.8717], ["O", 0.3321, 0.0661, 0.2236], ["Al", 0.0907, 0.5315, 0.3403], ["Si", 0.764, 0.555, 0.6657], ["Al", 0.113, 0.7153, 0.4329], ["O", 0.4711, 0.458, 0.5737], ["O", 0.3801, 0.3702, 0.3143], ["O", 0.1928, 0.1323, 0.8188], ["O", 0.9647, 0.8342, 0.867], ["O", 0.3761, 0.9809, 0.3943], ["O", 0.3802, 0.1335, 0.3203], ["O", 0.1654, 0.5094, 0.6727], ["O", 0.7239, 0.8651, 0.3446], ["Si", 0.7622, 0.98, 0.7931], ["Al", 0.2504, 0.0317, 0.2776], ["Al", 0.365, 0.0413, 0.6125], ["Al", 0.1394, 0.5312, 0.4986], ["O", 0.4668, 0.8632, 0.3208], ["O", 0.099, 0.1355, 0.9004], ["O", 0.5298, 0.6608, 0.2936], ["O", 0.4281, 0.6406, 0.7053], ["Al", 0.8759, 0.614, 0.4848], ["O", 0.0116, 0.3494, 0.3513], ["O", 0.2092, 0.6552, 0.547], ["O", 0.4276, 0.658, 0.8124], ["Al", 0.0121, 0.5166, 0.6485], ["H", 0.7417, 0.2336, 0.2688], ["H", 0.995, 0.0919, 0.2939], ["H", 0.2894, 0.0537, 0.1927], ["H", 0.8574, 0.8644, 0.1779], ["H", 0.364, 0.6986, 0.9107], ["H", 0.0364, 0.3176, 0.8662], ["H", 0.4606, 0.3965, 0.8859], ["H", 0.5788, 0.9593, 0.837]]}, "definitions": "The barrier for holes is the channel's valence edge less the insulator's, and that for electrons is the insulator's conduction edge less the channel's. By our own rule, the glass's valence edge passes over one filled level for every 20 anions, which in oxides usually puts it 0.2 to 0.7 eV under the highest, and with nitrogen can put it further. Its conduction edge passes over up to as many empty levels that are spread over fewer than ten atoms.", "run_times": ["r²SCAN and HSE06 on the channel in our DFT code, 2 runs (3 to 12 atoms): 22 to 28 s each on 16 vCPUs (AMD EPYC, Intel Xeon).", "melt, quench and vibrations of the glass with PET-MAD, 6 runs (122 atoms): 1,939 to 2,261 s each on 4 vCPUs (AMD EPYC, Intel Xeon).", "r²SCAN relaxation of the glass in our DFT code, 6 runs (122 atoms): 97 to 336 s each on 16 vCPUs (AMD EPYC, Intel Xeon).", "levels of the glass in our DFT code, once with HSE06 and twice with dielectric-dependent PBE0, 6 runs (122 atoms): 254 to 381 s each on 16 vCPUs (Intel Xeon).", "melt and quench of the film with PET-MAD, 16 runs (147 atoms): 2,359 to 2,968 s each on 4 vCPUs (AMD EPYC).", "relaxation of the sheet on the film with PET-MAD and D3, 16 runs (183 atoms): 228 to 1,044 s each on 4 vCPUs (AMD EPYC, Intel Xeon).", "r²SCAN+rVV10 relaxation of the stack in our DFT code, 16 runs (183 atoms): 60 to 140 s each on 16 vCPUs (AMD EPYC, Intel Xeon)."]}